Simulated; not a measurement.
{"formula": "Eu(TeO3)Br", "space_group": "Pnma", "property": "Mössbauer parameters", "of": {"nucleus": "151Eu"}, "method": {"name": "r²SCAN", "program": "dft", "known_error": "In our tests its isomer shifts missed 26 measured ones by 1.3 mm/s on average, of a range of 14."}, "notes": ["The parameters are for atoms at rest. Velocities are for the γ ray of 21.54 keV. The coupling is eQVzz, for the ground level's tabulated quadrupole moment Q of +903 mb (Stone, IAEA, INDC(NDS)-0833, 2021).", "The isomer shift is against EuF₃, from the density at the nucleus by a straight line that is fitted to the measured shifts of 26 sites. It spreads the shifts of Eu(II) about half as widely again as they are measured. For Eu(III) it has held only in oxides and a fluoride. Beside Cl and Br, r²SCAN left that ion partly divalent, and its shift 4 mm/s too low. We haven't compared this nucleus's calculated couplings with measured ones.", "Spin–orbit coupling is left out, which can move the gradients at and beside Eu and Te. In our tests it moved some heavy elements' by next to nothing, and Bi's in Bi₂Se₃ by over half.", "The gradients are those of the magnetic state, whose order, uneven filling of the orbitals or slight distortion can give a site a gradient or an asymmetry that the structure's symmetry forbids.", "The line was fitted to shifts from −13.6 to +0.8 mm/s, so one outside that range may be further off.", "The remaining notes are on the crystal's structure and ground state.", "r²SCAN puts Eu's filled 4f levels too high, which narrows the gap of a compound of divalent Eu or closes it, and its volume can be 5% too small. It also binds trivalent Eu too weakly, by about 0.6 eV for each Eu atom beyond its usual error, in our test against measurement.", "Beside the open 4f shell of trivalent Ce, Eu or Yb, the gap in r²SCAN usually opens at the 4f levels, and was 4 to 8 times too narrow in our tests on five oxides.", "r²SCAN can choose the wrong magnetic order, or give one to a crystal that really has none."], "caution": "The crystal's structure or ground state is in some doubt; see the notes after the results.", "values": {"sites": {"Eu": {"isomer_shift_mm_per_s": 1.1, "quadrupole_coupling_mm_per_s": null}}}, "structure": {"cell": {"a": 7.566, "b": 7.111, "c": 9.467}, "sites": [["Eu", "4c", 0.1014, 0.25, 0.028], ["Te", "4c", 0.1943, 0.25, 0.6336], ["Br", "4c", 0.4561, 0.25, 0.1785], ["O", "4c", 0.2498, 0.25, 0.8248], ["O", "8d", 0.1417, 0.5686, 0.0707]], "relaxed_in": "r²SCAN", "starting_structure": "a guess, made by putting other elements into another crystal's structure, and relaxing or resizing it with learned potentials"}, "ground_state": {"method": "r²SCAN", "program": "dft", "energy_above_hull_meV_per_atom": 0, "magnetic_order": "ferromagnetic", "kind_of_order_is_decided_in_this_method": false}, "notes_on_the_results": {"notes": ["At Eu the calculation gives a quadrupole coupling eQVzz of −20.85 mm/s, from Vzz = −16.6 along b (towards a neighbouring O) and η = 0.26, with Vzz in 10²¹ V/m².", "No quadrupole coupling is given as a value, since the f shell isn't half full, and this calculation can't be relied on for which of its orbitals are filled.", "No hyperfine field is given, since in our tests at Eu and Gd its contact part was 3 to 8 times the whole measured field.", "The remaining notes are on the crystal's structure and ground state.", "Its Eu has a moment of about 6 μB, which marks it as trivalent, or nearly so. The real trivalent ion has no moment in its ground state, since its orbital moment, which is left out here, cancels its spin. r²SCAN also puts its one empty majority-spin 4f level at or just above the Fermi level, which closes any real gap or makes it far too narrow.", "The magnetic order is undecided, since an order that lay near or below parallel spins in rougher runs has no final run on this structure.", "A distortion to a lower symmetry strains the crystal by up to 0.4% and shifts atoms by up to 0.04 Å, which is averaged out in the structure that is given."]}, "run_times": {"this_property": ["r²SCAN single point with electric field gradients (48 atoms, 50 k-points, spin-polarised): 15 min on 16 vCPUs (Intel Xeon)."]}}